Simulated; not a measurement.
{"material": "amorphous SiO₂/largely crystalline HfO₂ with an oxide layer of 50% Tl and 50% Y", "family": "dipole layers between amorphous silica and largely crystalline hafnia", "design": {"dopant": "Y", "codopant": "Tl", "share": 50}, "added_cations_1e14_per_cm2": {"Tl": 3.63, "Y": 3.63}, "method": "Learned potentials made this structure. NEP89 quenched the two films, and PET-MAD relaxed them, and then, with every mass set to 25 u, melted the middle of the stack at 5000 K, held it at 3200 K for 4.5 ps, cooled it to 1400 K in 9 ps and then to 100 K, and relaxed it. r²SCAN at 500 eV (PAW, Γ point, dipole correction) then relaxed it for up to 12 steps, towards 0.12 eV/Å. Atoms tagged 0 stayed where the potentials put them, and those tagged 2 moved as one body. The undoped stacks' and crystalline oxides' values were calculated beforehand in the DFT code, with the same PAW files. A threshold shift is the vacuum step of a blank, which is the same stack with a layer of HfO₂, less this stack's.", "check_against_measurements": "This method missed its check: for six elements, differences between mean shifts were 0.32 V off, where 0.25 was allowed and predicting no change gives 0.44. That supports a large change's direction, and not its size. The other quantities are unchecked. No measured shift was compared for Tl. Measured with Y alone, in other stacks: −0.14 V for 0.1 nm of its oxide, and −0.22 V for 0.7 nm (Zheng et al., IEEE Transactions on Electron Devices, 2022).", "limits": "There is no silicon channel, gate metal or fixed charge, and the layer was put at the interface by hand. The potentials have no explicit long-range electrostatics. PET-MAD's energies favour large dipoles more than r²SCAN's do, so it probably exaggerates differences between layers. The slab's free faces can set its gap. The melt's height is fixed by an assumed volume for each oxide, which the added thickness mostly repeats.", "note": "This is one small glass. Its step scatters from glass to glass by 0.6 to 1.2 V, depending on the layer, so only the mean of many is a prediction. A state's shares are as the DFT code divides it among the atoms, and another division would give other shares.", "zero_of_the_shifts": "The blank only adds HfO₂ to HfO₂, which should shift nothing, yet its vacuum step lies 0.26 ± 0.05 V from that of the stack with no layer, for an unknown cause. So the zero of these shifts is unsure by about that much, and those from the blank were mostly more negative than the measured ones.", "threshold_shift_of_all_cells_V": {"mean": -0.823, "standard_error": 0.08, "cells": 124, "mean_from_the_stack_with_no_layer": -0.56}, "r2SCAN": {"vacuum_step_hafnia_less_silica_eV": -1.323, "slab_gap_eV": 3.72, "highest_filled_state_shares": {"O": 0.8, "Si": 0.03, "Hf": 0.01, "Y": 0.01, "Tl": 0.15}, "lowest_empty_state_shares": {"O": 0.31, "Si": 0.01, "Hf": 0.04, "Y": 0.01, "Tl": 0.63}, "threshold_shift_V": 0.355, "largest_force_left_eV_per_angstrom": 0.105, "dopants": {"Tl": {"effective_coordination_number": 3.49, "oxygen_bond_angstrom": 2.662, "share_of_its_oxygens_on_Si": 0.36, "share_of_its_oxygens_on_Hf": 0.71}, "Y": {"effective_coordination_number": 5.06, "oxygen_bond_angstrom": 2.232, "share_of_its_oxygens_on_Si": 0.43, "share_of_its_oxygens_on_Hf": 0.62}}, "Si_O_Si_bridges": 43, "oxygens_on_one_Si": 10, "O_O_bonds": 0}, "structure_from_the_learned_potentials": {"cell_angstrom": [10.5, 10.5, 29.0], "elements": "O O O Si O O Si O O Si Si Si O O Si Si O Si O Si O Si Si Si O O Si O Si O O O Si Si O O Si O O Si O O Si O O O O O O O O O O Si O Si Si O O Si O O O O O O O O Si O O O O Hf Hf O O O O O O O O Hf Hf O O Hf O O O Hf O O O O Hf Hf O O O O Hf O Hf O O O Hf O Hf Hf O O O O O Hf Hf Hf O O O Hf Hf O O Hf O Hf O O O Hf O Hf O O O O Hf O Hf O O Y O O O Y Tl Tl O Tl Tl Y O O Y O", "tags": "0110111100111100010000100000110111010111101111010000110011100111100010102121122122212112121111111122221112222122121112211221221112222211211222111111111111111111", "positions_angstrom": [[9.99, 1.163, 5.218], [6.526, 1.287, 10.782], [3.451, 8.793, 12.596], [6.334, 0.602, 7.008], [10.207, 8.481, 9.211], [5.391, 4.63, 14.26], [6.944, 4.309, 13.735], [10.341, 5.256, 11.763], [8.33, 4.993, 7.71], [7.31, 4.896, 8.974], [10.282, 1.861, 9.109], [5.5, 7.565, 9.686], [8.456, 9.905, 10.623], [0.074, 3.034, 10.225], [10.016, 8.405, 7.598], [2.273, 7.023, 6.828], [2.165, 5.665, 5.93], [4.399, 5.968, 13.952], [5.89, 4.426, 8.294], [10.462, 2.546, 6.007], [2.137, 4.033, 7.999], [7.879, 7.685, 5.784], [2.926, 3.091, 11.423], [8.198, 4.75, 6.094], [9.816, 9.944, 7.098], [5.176, 10.099, 6.456], [4.969, 8.501, 6.678], [7.59, 0.715, 5.989], [5.732, 1.95, 12.073], [5.348, 7.269, 13.788], [8.616, 7.689, 7.222], [4.548, 2.945, 11.56], [9.995, 4.558, 10.33], [0.335, 6.803, 12.133], [2.608, 6.528, 8.353], [8.37, 4.444, 10.122], [9.007, 10.452, 5.772], [2.053, 3.282, 12.766], [2.641, 4.361, 10.397], [7.578, 0.529, 9.818], [0.52, 10.005, 11.396], [3.49, 7.952, 6.233], [3.026, 8.129, 11.192], [0.547, 6.769, 13.698], [8.723, 1.578, 9.363], [6.195, 8.536, 10.75], [8.546, 9.016, 5.021], [7.415, 5.472, 12.771], [6.987, 0.029, 8.373], [0.841, 7.789, 6.877], [8.214, 6.169, 5.251], [1.482, 3.083, 5.646], [4.101, 7.158, 10.451], [1.759, 0.184, 10.493], [6.249, 7.796, 5.94], [5.566, 3.624, 6.895], [2.022, 5.171, 9.122], [1.591, 7.315, 11.248], [0.844, 0.66, 9.244], [2.477, 4.132, 6.414], [10.492, 2.224, 7.59], [6.824, 2.838, 12.948], [2.47, 1.537, 10.994], [2.75, 9.451, 10.202], [6.654, 6.334, 9.564], [5.664, 2.043, 7.208], [4.088, 3.887, 6.267], [4.992, 8.235, 8.266], [9.858, 9.11, 10.658], [6.736, 4.058, 5.847], [0.398, 5.437, 9.303], [9.41, 3.754, 5.664], [3.56, 0.4, 21.965], [9.121, 0.336, 19.889], [2.147, 5.656, 22.45], [2.778, 4.31, 18.042], [2.777, 0.263, 17.909], [8.768, 2.158, 23.93], [8.77, 9.154, 23.931], [4.671, 8.89, 19.401], [1.032, 0.407, 22.165], [6.283, 3.908, 22.165], [0.71, 9.158, 23.977], [5.046, 9.382, 13.698], [10.064, 0.406, 23.557], [3.412, 5.801, 15.31], [7.018, 9.267, 13.569], [2.148, 9.156, 22.451], [7.896, 4.157, 15.043], [8.769, 5.658, 23.932], [7.947, 0.499, 18.207], [9.431, 4.46, 16.33], [7.918, 3.942, 18.124], [5.232, 0.774, 18.653], [7.59, 9.216, 20.349], [2.323, 9.18, 20.382], [3.349, 7.45, 19.809], [6.725, 2.174, 18.375], [8.812, 7.401, 21.973], [3.518, 9.154, 23.923], [8.812, 0.402, 21.974], [0.71, 2.157, 23.978], [4.224, 0.93, 16.656], [7.744, 5.55, 20.383], [1.176, 5.538, 18.303], [6.284, 0.409, 22.165], [3.559, 3.904, 21.967], [1.031, 3.906, 22.162], [4.812, 7.406, 23.552], [10.166, 5.798, 19.668], [7.4, 9.158, 22.458], [2.146, 2.158, 22.45], [7.6, 7.313, 18.425], [5.958, 2.157, 23.978], [4.783, 5.956, 19.775], [0.189, 3.617, 15.155], [10.159, 2.019, 19.918], [4.811, 0.406, 23.551], [10.064, 3.906, 23.556], [9.209, 3.802, 19.803], [2.873, 2.156, 20.215], [1.033, 7.406, 22.164], [6.285, 7.408, 22.167], [3.631, 4.032, 19.839], [4.812, 3.906, 23.551], [5.958, 5.656, 23.979], [2.274, 5.577, 20.31], [6.442, 5.54, 18.72], [9.571, 7.816, 11.67], [7.398, 2.158, 22.457], [3.517, 2.155, 23.921], [3.519, 5.658, 23.922], [0.712, 5.655, 23.977], [10.064, 7.406, 23.556], [7.609, 2.24, 20.273], [8.974, 7.447, 19.896], [3.561, 7.402, 21.966], [2.244, 7.234, 18.176], [10.014, 9.098, 19.469], [8.809, 3.905, 21.974], [7.399, 5.657, 22.459], [5.958, 9.159, 23.978], [3.49, 0.218, 19.741], [4.774, 9.836, 15.633], [10.429, 3.829, 18.04], [1.701, 4.962, 14.122], [3.339, 5.692, 12.813], [0.091, 6.05, 16.632], [5.164, 0.79, 13.028], [4.477, 4.166, 16.403], [0.833, 1.585, 16.958], [1.53, 8.282, 16.0], [3.155, 2.334, 15.905], [7.749, 0.795, 14.734], [0.058, 2.017, 13.152], [7.284, 7.538, 12.321], [5.801, 5.745, 16.958], [5.351, 3.632, 18.862], [6.527, 9.236, 18.458], [5.85, 2.213, 16.539]]}, "structure_after_r2SCAN": {"cell_angstrom": [10.5, 10.5, 29.0], "elements": "O O O Si O O Si O O Si Si Si O O Si Si O Si O Si O Si Si Si O O Si O Si O O O Si Si O O Si O O Si O O Si O O O O O O O O O O Si O Si Si O O Si O O O O O O O O Si O O O O Hf Hf O O O O O O O O Hf Hf O O Hf O O O Hf O O O O Hf Hf O O O O Hf O Hf O O O Hf O Hf Hf O O O O O Hf Hf Hf O O O Hf Hf O O Hf O Hf O O O Hf O Hf O O O O Hf O Hf O O Y O O O Y Tl Tl O Tl Tl Y O O Y O", "tags": "0110111100111100010000100000110111010111101111010000110011100111100010102121122122212112121111111122221112222122121112211221221112222211211222111111111111111111", "positions_angstrom": [[9.99, 1.163, 5.218], [6.546, 1.26, 10.742], [3.436, 8.735, 12.533], [6.334, 0.602, 7.008], [10.228, 8.448, 9.205], [5.512, 4.559, 14.187], [7.069, 4.225, 13.691], [10.366, 5.219, 11.738], [8.33, 4.993, 7.71], [7.31, 4.896, 8.974], [10.297, 1.836, 9.099], [5.504, 7.565, 9.679], [8.482, 9.862, 10.603], [0.094, 3.006, 10.213], [10.016, 8.405, 7.598], [2.273, 7.023, 6.828], [2.165, 5.665, 5.93], [4.485, 5.858, 13.869], [5.89, 4.426, 8.294], [10.462, 2.546, 6.007], [2.137, 4.033, 7.999], [7.879, 7.685, 5.784], [2.961, 3.053, 11.38], [8.198, 4.75, 6.094], [9.816, 9.944, 7.098], [5.176, 10.099, 6.456], [4.969, 8.501, 6.678], [7.59, 0.715, 5.989], [5.77, 1.918, 12.031], [5.4, 7.176, 13.646], [8.616, 7.689, 7.222], [4.586, 2.917, 11.535], [10.003, 4.525, 10.308], [0.38, 6.753, 12.098], [2.608, 6.528, 8.353], [8.378, 4.419, 10.104], [9.007, 10.452, 5.772], [2.066, 3.192, 12.712], [2.658, 4.336, 10.376], [7.605, 0.498, 9.804], [0.571, 9.965, 11.37], [3.49, 7.952, 6.233], [3.026, 8.083, 11.12], [0.664, 6.712, 13.649], [8.744, 1.552, 9.358], [6.161, 8.543, 10.764], [8.546, 9.016, 5.021], [7.567, 5.396, 12.749], [6.987, 0.029, 8.373], [0.841, 7.789, 6.877], [8.214, 6.169, 5.251], [1.482, 3.083, 5.646], [4.116, 7.105, 10.418], [1.793, 0.15, 10.439], [6.249, 7.796, 5.94], [5.566, 3.624, 6.895], [2.025, 5.167, 9.12], [1.614, 7.239, 11.17], [0.845, 0.622, 9.217], [2.477, 4.132, 6.414], [10.492, 2.224, 7.59], [6.897, 2.77, 12.892], [2.538, 1.497, 10.901], [2.759, 9.399, 10.128], [6.677, 6.341, 9.581], [5.664, 2.043, 7.208], [4.088, 3.887, 6.267], [4.992, 8.235, 8.266], [9.892, 9.079, 10.65], [6.736, 4.058, 5.847], [0.396, 5.414, 9.282], [9.41, 3.754, 5.664], [3.798, 0.224, 21.866], [9.322, 0.176, 19.788], [2.385, 5.48, 22.351], [2.983, 4.144, 17.941], [2.947, 0.137, 17.833], [9.006, 1.982, 23.831], [9.008, 8.978, 23.832], [4.871, 8.706, 19.242], [1.27, 0.231, 22.066], [6.521, 3.732, 22.066], [0.948, 8.982, 23.878], [5.097, 9.304, 13.542], [10.302, 0.23, 23.458], [3.529, 5.705, 15.247], [7.083, 9.174, 13.494], [2.386, 8.98, 22.351], [8.008, 4.025, 14.996], [9.007, 5.482, 23.833], [8.147, 0.324, 18.095], [9.59, 4.295, 16.263], [8.111, 3.773, 18.022], [5.434, 0.605, 18.551], [7.799, 9.048, 20.248], [2.556, 9.0, 20.284], [3.565, 7.276, 19.706], [6.919, 1.996, 18.257], [9.05, 7.225, 21.874], [3.756, 8.978, 23.824], [9.05, 0.226, 21.875], [0.948, 1.982, 23.879], [4.372, 0.798, 16.562], [7.96, 5.369, 20.285], [1.388, 5.378, 18.186], [6.522, 0.233, 22.066], [3.797, 3.728, 21.868], [1.269, 3.73, 22.063], [5.05, 7.23, 23.453], [10.371, 5.649, 19.543], [7.638, 8.982, 22.359], [2.384, 1.982, 22.35], [7.808, 7.134, 18.339], [6.196, 1.981, 23.879], [4.989, 5.772, 19.691], [0.288, 3.442, 15.044], [10.366, 1.849, 19.824], [5.049, 0.23, 23.451], [10.302, 3.73, 23.457], [9.414, 3.629, 19.707], [3.089, 1.984, 20.133], [1.271, 7.23, 22.065], [6.523, 7.232, 22.068], [3.829, 3.86, 19.738], [5.05, 3.73, 23.452], [6.196, 5.48, 23.88], [2.472, 5.402, 20.206], [6.644, 5.36, 18.632], [9.622, 7.786, 11.665], [7.636, 1.982, 22.358], [3.755, 1.979, 23.821], [3.757, 5.482, 23.823], [0.95, 5.48, 23.878], [10.302, 7.23, 23.457], [7.822, 2.064, 20.16], [9.183, 7.286, 19.8], [3.799, 7.226, 21.866], [2.463, 7.059, 18.076], [10.219, 8.936, 19.399], [9.047, 3.729, 21.875], [7.637, 5.481, 22.36], [6.196, 8.983, 23.879], [3.701, 0.044, 19.636], [4.751, 9.72, 15.449], [10.628, 3.654, 17.945], [1.771, 4.874, 14.086], [3.411, 5.544, 12.755], [0.32, 5.839, 16.487], [5.213, 0.735, 12.961], [4.642, 4.033, 16.306], [0.995, 1.416, 16.827], [1.951, 8.12, 15.819], [3.312, 2.206, 15.835], [7.865, 0.672, 14.614], [0.049, 1.952, 13.035], [7.326, 7.443, 12.247], [5.965, 5.597, 16.89], [5.56, 3.449, 18.79], [6.747, 9.057, 18.351], [6.017, 2.062, 16.437]]}, "run_times": ["melt and quench of 2 cells with the learned potential PET-MAD, 64 runs (160 atoms): 2,143 to 5,660 s each on 4 vCPUs (AMD EPYC, Intel Xeon).", "r²SCAN relaxation, 124 runs (160 atoms): 97 to 1,588 s each on 16 vCPUs (AMD EPYC, Intel Xeon).", "HSE06 single point, 4 runs (160 atoms): 531 to 1,010 s each on 16 vCPUs (AMD EPYC, Intel Xeon)."]}